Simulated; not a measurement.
{"formula": "BN", "space_group": "F-43m", "property": "relaxed structure and ground state", "method": {"name": "rev-vdW-DF2", "program": "VASP 6.6.1", "in_general": "The crystal is relaxed with density functional theory in VASP, a plane-wave PAW code, using rev-vdW-DF2, a nonlocal van der Waals functional, with spin. DFT starts from a learned potential's guess (PET-MAD or PET-OMat) where that lies near the starting structure, and from the starting structure too where the guess goes far. A few collinear magnetic orders are tried wherever a moment survives, and the relaxation keeps the starting symmetry unless such an order lowers it. All this is at 0 K, for perfectly ordered crystals, without zero-point energy, spin–orbit coupling or a Hubbard U. VASP gives the energies, forces and stresses, and our own optimiser moves the atoms and the cell, with the stress corrected for the finite cutoff."}, "values": {"volume_Å3_per_atom": 5.93, "density_g_per_cm3": 3.48, "formation_energy_eV_per_atom": -1.343, "band_gap_eV": 4.52, "least_direct_gap_eV": 8.82, "magnetic_order": "none"}, "structure": {"cell": {"a": 3.619}, "sites": [["B", "4a", 0, 0, 0], ["N", "4c", 0.25, 0.25, 0.25]], "relaxed_in": "rev-vdW-DF2", "starting_structure": "a measured one from the Crystallography Open Database", "before_relaxation": {"space_group": "F-43m", "cell": {"a": 3.615}, "sites": [["B", "4a", 0, 0, 0], ["N", "4c", 0.25, 0.25, 0.25]]}}, "measured": ["Measured at an unlisted temperature: a = 3.615 Å (Wyckoff, Crystal Structures, volume 1, 1963; COD 9008834). That crystal was made under high pressure. The relaxed volume is 0.3% larger."], "notes_on_the_results": {"notes": ["Relaxed BN: space group F-43m, 2 atoms in the primitive cell, 5.93 Å³ per atom, 3.48 g/cm³", "Neighbours: B has 4 N at 1.57 Å. N has 4 B at 1.57 Å.", "Formation energy: −1.343 eV per atom, from α-rhombohedral B (space group R-3m) and N₂ molecules.", "Magnetism: no moments survive from a start with parallel spins.", "Band gap (rev-vdW-DF2): 4.52 eV, indirect, from Γ to X. The least direct gap is 8.82 eV, at Γ."]}, "run_times": {"this_calculation": ["VASP, rev-vdW-DF2 single point, 2 runs (2 atoms): 14 s (7×7×7 k-mesh, spin-polarised, light settings) and 16 s (12×12×12 k-mesh) on 16 vCPUs.", "The learned potential PET-OMat, finite-difference Hessian to precondition DFT's relaxation (2 atoms): 7 s on 4 vCPUs (AMD EPYC).", "VASP, rev-vdW-DF2 relaxation (2 atoms, 7×7×7 k-mesh, 3 steps): 12 s on 16 vCPUs (AMD EPYC).", "VASP, rev-vdW-DF2 single point with band energies (2 atoms, 9×9×9 k-mesh, bands at 150 k-points): 14 s on 16 vCPUs (AMD EPYC).", "Together these used 15 vCPU-minutes."]}}